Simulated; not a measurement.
{"material": "amorphous Ti₀.₆Ca₀.₄O₁.₆ on monolayer MoS₂", "family": "amorphous insulators on monolayer channels", "design": {"channel": "MoS2", "host": "Ti", "guest": "Ca", "share": 0.4, "nitrogen": 0}, "what": "one periodic stack of amorphous Ti₀.₆Ca₀.₄O₁.₆ and monolayer MoS₂, with two interfaces", "formula": "Ca18Mo12Ti27H8O76S24", "method": "A stack is periodic, with one perfect trigonal prismatic sheet of 12 formula units between the two faces of a film of the insulator. The film was melted and quenched alone by the learned potential PET-MAD, with every mass set to 25 u, and four hydrogens on each face, which extra anions balance (two H₂O in an oxide). Restraints kept it within 21 Å, the anions apart, and each hydrogen on an anion near its face. That potential, with D3's dispersion, laid the sheet on the film and set the stack's height. Then r²SCAN+rVV10 relaxed its atoms for up to about eight steps at Γ, and r²SCAN at one other k-point lined up the sheet and the film's middle by the potentials at their atoms. The insulator's edges are medians over 6 cells of the glass alone, which PET-MAD quenched and r²SCAN relaxed. They are from PBE0 with 1/ε∞ of exact exchange, in one snapshot of PET-MAD's zero-point and 300 K vibrations. The sheet is cut from the 2H crystal, as r²SCAN+rVV10 relaxes that. Its edges are the free sheet's in HSE06, each moved as spin–orbit coupling moves r²SCAN's. The code is our DFT code, but for the crystal, the spin–orbit shifts and the glass's ε∞, which are VASP's.", "check_against_measurements": {"summary": "This method failed its check, against 20 barriers for holes by photoemission on MoS₂ and WS₂ of one or more layers. A change of insulator was 1.31 eV off (root mean square), where 0.5 was allowed and predicting no change gives 1.28. The values were 1.0 eV off, and the worst, one each of TiO₂ and ZnO, 2.5 eV. Three changes of channel on silica were 0.95 eV off, against 0.57. Six conduction edges by internal photoemission were from 0.4 eV too low to 1.4 eV too high. These figures are from before hydrogen was tethered to the anions in the melt. The channel's gap, which the barrier for electrons subtracts, is unchecked, as are the density, the permittivity and the bonds.", "properties": {}}, "caveats": ["The barriers rest on the dipoles of the film's faces, which the potential and the assumed amount of hydrogen set, and the standard errors leave that out. The potential feels no long-range field, and nothing keeps a film unpolarised. So a stack's barriers are for the film's middle, between faces whose own can differ by 2 eV. An insulator that is grown on a sheet may meet it quite differently, and its screening of the sheet's gap isn't included.", "A stack has a gap if r²SCAN gives it over 0.3 eV at its one k-point. The others are averaged in, and the mean is unsound if they are the majority.", "By our own rule, a cell is partly crystallised if its cations' strongest Bragg peak is over half a perfect crystal's. Glassy ones have 0.15 to 0.4 of it, and some lie between.", "The hybrid's gaps of these glasses can miss those of real films by about 2 eV either way. Silica's is 9.9 eV against a measured 8.9 (Afanas'ev and Stesmans, 2000).", "The quick quench leaves defects in some films, such as molecules of water, or silicon with under four anions."], "against_photoemission": "This very pair wasn't compared. In the check's TiO₂ on monolayer MoS₂, the barrier for holes is within 0.1 eV of one group's measured value. In the check's TiO₂ on multilayer MoS₂, the barrier for holes is 2.49 eV above one group's measured value. Those two groups' measurements conflict by about 2.5 eV, once the calculated change with thickness is allowed for. This design may miss by another amount.", "this_stack": {"electron_barrier_ev": 2.247, "hole_barrier_ev": 1.153, "r2scan_gap_at_one_k_point_ev": 1.97}, "mean_of_all_stacks": {"electron_barrier_ev": 2.148, "hole_barrier_ev": 1.252, "percent_with_a_gap": 100.0}, "partly_crystallised": false, "strongest_bragg_peak_of_the_cations": 0.22, "closest_pair_across_without_hydrogen": {"atoms": "S–O", "angstrom": 2.72}, "hydrogens_on_no_anion": 0, "oxygens_with_two_or_more_hydrogens": 2, "quench_ps": 15.6, "structure_from_learned_potential": {"lattice_angstrom": [[11.0, 0.0, 0.0], [-5.5, 9.526, 0.0], [0.0, 0.0, 23.67]], "sites_fractional": [["Mo", 0.1803, 0.6667, 0.0674], ["S", 0.8463, 0.3335, 0.0031], ["S", 0.847, 0.3345, 0.1341], ["Mo", 0.3479, 0.0022, 0.0689], ["S", 0.0127, 0.6671, 0.0019], ["S", 0.0127, 0.6665, 0.1318], ["Mo", 0.1806, 0.1676, 0.0688], ["S", 0.8475, 0.8346, 0.002], ["S", 0.8487, 0.8352, 0.1334], ["Mo", 0.3466, 0.5002, 0.0682], ["S", 0.0153, 0.1677, 0.0024], ["S", 0.014, 0.1677, 0.1342], ["Mo", 0.5147, 0.8344, 0.0678], ["S", 0.1811, 0.5001, 0.002], ["S", 0.181, 0.5017, 0.1337], ["Mo", 0.5139, 0.3341, 0.0689], ["S", 0.1827, 0.0028, 0.0028], ["S", 0.1803, 0.0009, 0.1345], ["Mo", 0.6811, 0.6678, 0.0681], ["S", 0.3472, 0.3336, 0.0033], ["S", 0.3464, 0.335, 0.1344], ["Mo", 0.8491, 0.002, 0.0676], ["S", 0.5139, 0.6663, 0.0022], ["S", 0.5135, 0.6675, 0.1336], ["Mo", 0.68, 0.1673, 0.0683], ["S", 0.3493, 0.8372, 0.0032], ["S", 0.3456, 0.833, 0.1333], ["Mo", 0.8463, 0.5005, 0.0679], ["S", 0.5137, 0.168, 0.0032], ["S", 0.515, 0.1677, 0.1346], ["Mo", 0.0146, 0.835, 0.0676], ["S", 0.6805, 0.501, 0.003], ["S", 0.6815, 0.5025, 0.1344], ["Mo", 0.0146, 0.3338, 0.0683], ["S", 0.6815, 0.0019, 0.0023], ["S", 0.6836, 0.0019, 0.1328], ["O", 0.9138, 0.1199, 0.6159], ["O", 0.4895, 0.7745, 0.3626], ["O", 0.0163, 0.9385, 0.3352], ["Ti", 0.8704, 0.5292, 0.488], ["O", 0.2595, 0.7586, 0.4285], ["O", 0.084, 0.7228, 0.2393], ["Ti", 0.9427, 0.1767, 0.5451], ["Ca", 0.9325, 0.8249, 0.54], ["Ca", 0.5754, 0.5566, 0.7277], ["O", 0.1517, 0.1068, 0.4155], ["O", 0.6904, 0.8271, 0.5448], ["Ca", 0.1573, 0.8472, 0.814], ["O", 0.5264, 0.944, 0.2455], ["O", 0.1047, 0.529, 0.7974], ["O", 0.465, 0.2595, 0.2718], ["Ti", 0.0875, 0.3736, 0.8316], ["O", 0.7587, 0.6433, 0.5856], ["Ti", 0.6603, 0.3137, 0.7072], ["Ca", 0.6925, 0.9232, 0.3078], ["Ti", 0.1873, 0.5777, 0.4356], ["O", 0.3207, 0.9724, 0.3642], ["O", 0.3401, 0.7954, 0.6137], ["O", 0.6046, 0.0629, 0.3481], ["O", 0.1977, 0.3034, 0.3254], ["Ti", 0.017, 0.5308, 0.732], ["O", 0.1911, 0.7235, 0.8871], ["O", 0.1287, 0.1695, 0.6932], ["Ti", 0.1602, 0.0467, 0.6496], ["O", 0.3113, 0.5222, 0.6138], ["O", 0.1177, 0.9303, 0.7261], ["Ti", 0.5513, 0.4636, 0.3439], ["O", 0.2318, 0.3576, 0.8519], ["O", 0.5348, 0.3866, 0.8944], ["O", 0.0892, 0.3481, 0.5477], ["O", 0.4086, 0.7065, 0.857], ["O", 0.9495, 0.6046, 0.6619], ["O", 0.2825, 0.3078, 0.4879], ["Ti", 0.0342, 0.3195, 0.3202], ["Ti", 0.6513, 0.2105, 0.5579], ["O", 0.5756, 0.0386, 0.6004], ["O", 0.3132, 0.6887, 0.2754], ["O", 0.7237, 0.7651, 0.262], ["Ti", 0.9721, 0.0552, 0.3745], ["O", 0.9202, 0.1259, 0.3094], ["O", 0.005, 0.8792, 0.6303], ["Ti", 0.8496, 0.4716, 0.3685], ["Ca", 0.1183, 0.5643, 0.6057], ["Ca", 0.1044, 0.8416, 0.4077], ["O", 0.6158, 0.5797, 0.3997], ["O", 0.2598, 0.5967, 0.511], ["Ti", 0.4382, 0.9656, 0.6544], ["O", 0.9645, 0.5897, 0.5547], ["Ca", 0.9097, 0.7422, 0.2796], ["O", 0.4951, 0.1617, 0.5195], ["O", 0.7913, 0.1944, 0.5182], ["Ti", 0.4633, 0.116, 0.7922], ["O", 0.9955, 0.5023, 0.4425], ["O", 0.1956, 0.1418, 0.5804], ["Ti", 0.173, 0.1073, 0.505], ["O", 0.668, 0.8915, 0.8059], ["O", 0.9832, 0.0531, 0.5066], ["O", 0.0139, 0.2435, 0.777], ["O", 0.3033, 0.0895, 0.8223], ["O", 0.7179, 0.4644, 0.3163], ["O", 0.8905, 0.6875, 0.461], ["O", 0.5448, 0.3295, 0.7615], ["Ca", 0.5269, 0.3722, 0.4747], ["O", 0.6066, 0.181, 0.8387], ["O", 0.734, 0.3085, 0.6285], ["O", 0.4953, 0.8621, 0.7014], ["O", 0.0096, 0.3881, 0.6783], ["O", 0.545, 0.1195, 0.7147], ["O", 0.4892, 0.5415, 0.5238], ["O", 0.563, 0.6917, 0.6497], ["Ti", 0.4708, 0.7966, 0.793], ["O", 0.3219, 0.5133, 0.4137], ["Ti", 0.3758, 0.6755, 0.6757], ["O", 0.2006, 0.6388, 0.698], ["O", 0.7314, 0.3943, 0.4293], ["Ti", 0.6069, 0.663, 0.5788], ["Ca", 0.2694, 0.1199, 0.3226], ["Ti", 0.7963, 0.5039, 0.6112], ["O", 0.6616, 0.4673, 0.6678], ["Ca", 0.3665, 0.9118, 0.5221], ["Ca", 0.6073, 0.7622, 0.4469], ["Ti", 0.9643, 0.7731, 0.7018], ["O", 0.4622, 0.5353, 0.2998], ["O", 0.1572, 0.5264, 0.3524], ["Ca", 0.452, 0.5273, 0.8714], ["Ca", 0.7572, 0.16, 0.422], ["O", 0.9987, 0.6418, 0.342], ["Ti", 0.9798, 0.2133, 0.6908], ["O", 0.5318, 0.956, 0.4536], ["O", 0.4166, 0.6277, 0.7477], ["O", 0.7979, 0.955, 0.401], ["Ti", 0.3602, 0.6038, 0.3324], ["O", 0.8559, 0.3213, 0.3441], ["Ti", 0.1173, 0.6146, 0.282], ["Ti", 0.2914, 0.4639, 0.5414], ["O", 0.9198, 0.292, 0.8753], ["Ca", 0.7067, 0.4257, 0.8349], ["Ca", 0.7706, 0.138, 0.8012], ["Ca", 0.6477, 0.2243, 0.2823], ["Ca", 0.7053, 0.9347, 0.6472], ["Ca", 0.1381, 0.1266, 0.7897], ["O", 0.7099, 0.4105, 0.5373], ["O", 0.3207, 0.035, 0.6452], ["Ti", 0.2336, 0.3116, 0.4065], ["O", 0.0333, 0.2564, 0.406], ["O", 0.9789, 0.6689, 0.7633], ["O", 0.395, 0.9139, 0.7943], ["O", 0.6729, 0.6284, 0.8209], ["O", 0.9561, 0.9122, 0.8274], ["Ti", 0.7848, 0.8119, 0.8008], ["Ti", 0.4497, 0.9252, 0.3853], ["O", 0.8043, 0.7787, 0.7238], ["O", 0.4103, 0.3127, 0.3846], ["O", 0.8155, 0.3768, 0.7522], ["O", 0.038, 0.4262, 0.2587], ["O", 0.8099, 0.0901, 0.7139], ["O", 0.1717, 0.9428, 0.5004], ["H", 0.6351, 0.6847, 0.2519], ["H", 0.4536, 0.2997, 0.2375], ["H", 0.4369, 0.8583, 0.2567], ["H", 0.5345, 0.9285, 0.2057], ["H", 0.9081, 0.2899, 0.9157], ["H", 0.2748, 0.7135, 0.8761], ["H", 0.2145, 0.7641, 0.9242], ["H", 0.4707, 0.2874, 0.8985]]}, "structure_after_r2scan": {"lattice_angstrom": [[11.0, 0.0, 0.0], [-5.5, 9.526, 0.0], [0.0, 0.0, 23.67]], "sites_fractional": [["Mo", 0.1831, 0.6049, 0.068], ["S", 0.8501, 0.2712, 0.0039], ["S", 0.8497, 0.2719, 0.135], ["Mo", 0.3507, 0.9399, 0.0687], ["S", 0.0162, 0.6044, 0.0017], ["S", 0.0164, 0.6035, 0.1334], ["Mo", 0.1836, 0.106, 0.0686], ["S", 0.8516, 0.7731, 0.0023], ["S", 0.8521, 0.7718, 0.1344], ["Mo", 0.3504, 0.4395, 0.0675], ["S", 0.0173, 0.1062, 0.0024], ["S", 0.0179, 0.1059, 0.1351], ["Mo", 0.518, 0.7728, 0.0685], ["S", 0.1825, 0.4385, 0.0019], ["S", 0.1851, 0.4398, 0.1344], ["Mo", 0.5174, 0.2736, 0.0678], ["S", 0.1839, 0.9396, 0.0027], ["S", 0.1835, 0.9388, 0.1345], ["Mo", 0.6846, 0.6059, 0.0681], ["S", 0.3495, 0.2716, 0.002], ["S", 0.3507, 0.274, 0.1339], ["Mo", 0.8516, 0.9394, 0.0686], ["S", 0.5181, 0.6069, 0.0019], ["S", 0.5171, 0.6053, 0.134], ["Mo", 0.6829, 0.105, 0.0685], ["S", 0.3519, 0.7728, 0.0032], ["S", 0.3494, 0.7718, 0.1342], ["Mo", 0.8504, 0.4391, 0.0685], ["S", 0.517, 0.106, 0.0021], ["S", 0.5175, 0.1084, 0.1341], ["Mo", 0.0176, 0.7713, 0.0683], ["S", 0.6854, 0.4397, 0.0022], ["S", 0.6838, 0.4396, 0.1345], ["Mo", 0.018, 0.2723, 0.069], ["S", 0.6846, 0.9392, 0.0023], ["S", 0.6851, 0.9392, 0.1342], ["O", 0.9168, 0.1373, 0.6163], ["O", 0.4864, 0.7887, 0.3621], ["O", 0.0132, 0.9523, 0.3351], ["Ti", 0.8675, 0.5441, 0.4878], ["O", 0.2559, 0.771, 0.4252], ["O", 0.0662, 0.726, 0.2369], ["Ti", 0.9431, 0.195, 0.5457], ["Ca", 0.9276, 0.8421, 0.5399], ["Ca", 0.5799, 0.5776, 0.7274], ["O", 0.151, 0.123, 0.4151], ["O", 0.6878, 0.8423, 0.5457], ["Ca", 0.159, 0.8664, 0.8129], ["O", 0.5263, 0.9489, 0.2451], ["O", 0.1038, 0.5489, 0.7985], ["O", 0.4617, 0.2638, 0.2697], ["Ti", 0.0817, 0.3914, 0.8317], ["O", 0.7556, 0.6595, 0.5864], ["Ti", 0.6614, 0.333, 0.7076], ["Ca", 0.6906, 0.9352, 0.3089], ["Ti", 0.1833, 0.5911, 0.4343], ["O", 0.3211, 0.9926, 0.3662], ["O", 0.3438, 0.8121, 0.6153], ["O", 0.603, 0.0737, 0.3487], ["O", 0.1936, 0.3157, 0.3243], ["Ti", 0.0199, 0.551, 0.7312], ["O", 0.2055, 0.7659, 0.8912], ["O", 0.1298, 0.1887, 0.6939], ["Ti", 0.1604, 0.0652, 0.65], ["O", 0.3179, 0.5438, 0.6119], ["O", 0.1202, 0.9493, 0.725], ["Ti", 0.551, 0.4832, 0.3439], ["O", 0.2254, 0.3742, 0.8526], ["O", 0.5331, 0.4103, 0.895], ["O", 0.0896, 0.3669, 0.5479], ["O", 0.414, 0.731, 0.8596], ["O", 0.9535, 0.6262, 0.6611], ["O", 0.2814, 0.3247, 0.4865], ["Ti", 0.0305, 0.3326, 0.3194], ["Ti", 0.6512, 0.2277, 0.5579], ["O", 0.5758, 0.0563, 0.6004], ["O", 0.3058, 0.7052, 0.2758], ["O", 0.7175, 0.778, 0.2591], ["Ti", 0.9693, 0.0694, 0.3745], ["O", 0.9138, 0.1384, 0.3098], ["O", 0.0035, 0.9005, 0.63], ["Ti", 0.8482, 0.4869, 0.3691], ["Ca", 0.1214, 0.5835, 0.6054], ["Ca", 0.103, 0.8584, 0.4083], ["O", 0.6148, 0.6003, 0.3993], ["O", 0.2598, 0.6137, 0.5094], ["Ti", 0.441, 0.9861, 0.6553], ["O", 0.9619, 0.6014, 0.5548], ["Ca", 0.901, 0.7533, 0.281], ["O", 0.495, 0.1787, 0.5193], ["O", 0.7909, 0.2115, 0.5182], ["Ti", 0.463, 0.1352, 0.7925], ["O", 0.9909, 0.5166, 0.4414], ["O", 0.1977, 0.1629, 0.5807], ["Ti", 0.1724, 0.1245, 0.5059], ["O", 0.6712, 0.9116, 0.8052], ["O", 0.9823, 0.071, 0.507], ["O", 0.0113, 0.2612, 0.777], ["O", 0.3029, 0.1088, 0.8225], ["O", 0.7154, 0.4806, 0.3167], ["O", 0.8896, 0.7035, 0.4614], ["O", 0.5445, 0.3474, 0.7623], ["Ca", 0.5251, 0.387, 0.4743], ["O", 0.6051, 0.1997, 0.8396], ["O", 0.7333, 0.3261, 0.6285], ["O", 0.4981, 0.8814, 0.7023], ["O", 0.0092, 0.4065, 0.6774], ["O", 0.544, 0.1374, 0.7149], ["O", 0.49, 0.5596, 0.5218], ["O", 0.5639, 0.7097, 0.6511], ["Ti", 0.4727, 0.8165, 0.7943], ["O", 0.3193, 0.5288, 0.4119], ["Ti", 0.3809, 0.6972, 0.6758], ["O", 0.2023, 0.6541, 0.6987], ["O", 0.7274, 0.409, 0.4293], ["Ti", 0.6022, 0.6772, 0.5791], ["Ca", 0.2674, 0.1355, 0.3223], ["Ti", 0.7966, 0.5203, 0.6107], ["O", 0.6661, 0.487, 0.6693], ["Ca", 0.3665, 0.9328, 0.5247], ["Ca", 0.5991, 0.7763, 0.4485], ["Ti", 0.9653, 0.792, 0.7008], ["O", 0.4597, 0.552, 0.2987], ["O", 0.1511, 0.5373, 0.3514], ["Ca", 0.4491, 0.5453, 0.864], ["Ca", 0.7554, 0.173, 0.4223], ["O", 0.9968, 0.6577, 0.342], ["Ti", 0.9799, 0.2326, 0.6911], ["O", 0.5271, 0.9667, 0.4545], ["O", 0.4215, 0.6486, 0.7499], ["O", 0.796, 0.9693, 0.4021], ["Ti", 0.3563, 0.6185, 0.332], ["O", 0.8521, 0.3352, 0.3446], ["Ti", 0.1097, 0.6269, 0.2813], ["Ti", 0.2913, 0.4809, 0.5402], ["O", 0.9116, 0.3199, 0.8734], ["Ca", 0.707, 0.4433, 0.8356], ["Ca", 0.7685, 0.1578, 0.7997], ["Ca", 0.647, 0.2383, 0.2851], ["Ca", 0.7091, 0.9516, 0.6477], ["Ca", 0.1379, 0.1473, 0.7911], ["O", 0.7075, 0.4274, 0.5379], ["O", 0.321, 0.0515, 0.6431], ["Ti", 0.2316, 0.325, 0.4056], ["O", 0.0319, 0.2715, 0.4047], ["O", 0.98, 0.6882, 0.7626], ["O", 0.3951, 0.9328, 0.7938], ["O", 0.6765, 0.6473, 0.8202], ["O", 0.9587, 0.9319, 0.8276], ["Ti", 0.7873, 0.8314, 0.8007], ["Ti", 0.4458, 0.9388, 0.3861], ["O", 0.8065, 0.8004, 0.7236], ["O", 0.4098, 0.3306, 0.3834], ["O", 0.8155, 0.3949, 0.7526], ["O", 0.0331, 0.4395, 0.2575], ["O", 0.8079, 0.1114, 0.7127], ["O", 0.1695, 0.9588, 0.5009], ["H", 0.625, 0.6981, 0.2531], ["H", 0.4525, 0.3083, 0.2362], ["H", 0.4345, 0.8649, 0.2567], ["H", 0.5395, 0.9259, 0.207], ["H", 0.8902, 0.3068, 0.9132], ["H", 0.2842, 0.7478, 0.8802], ["H", 0.2424, 0.8274, 0.9234], ["H", 0.4663, 0.3111, 0.8969]]}, "definitions": "The barrier for holes is the channel's valence edge less the insulator's, and that for electrons is the insulator's conduction edge less the channel's. By our own rule, the glass's valence edge passes over one filled level for every 20 anions, which in oxides usually puts it 0.2 to 0.7 eV under the highest, and with nitrogen can put it further. Its conduction edge passes over up to as many empty levels that are spread over fewer than ten atoms.", "run_times": ["r²SCAN and HSE06 on the channel in our DFT code, 2 runs (3 to 12 atoms): 8 to 30 s each on 16 vCPUs (AMD EPYC, Intel Xeon).", "melt, quench and vibrations of the glass with PET-MAD, 6 runs (104 atoms): 1,650 to 1,858 s each on 4 vCPUs (AMD EPYC).", "r²SCAN relaxation of the glass in our DFT code, 6 runs (104 atoms): 216 to 1,390 s each on 16 vCPUs (AMD EPYC, Intel Xeon).", "levels of the glass in our DFT code, once with HSE06 and twice with dielectric-dependent PBE0, 6 runs (104 atoms): 281 to 527 s each on 16 vCPUs (AMD EPYC, Intel Xeon).", "melt and quench of the film with PET-MAD, 16 runs (129 atoms): 1,978 to 2,831 s each on 4 vCPUs (AMD EPYC).", "relaxation of the sheet on the film with PET-MAD and D3, 16 runs (165 atoms): 422 to 698 s each on 4 vCPUs (AMD EPYC).", "r²SCAN+rVV10 relaxation of the stack in our DFT code, 15 runs (165 atoms): 76 to 164 s each on 16 vCPUs (AMD EPYC, Intel Xeon).", "r²SCAN+rVV10 relaxation of the stack in our DFT code, with no result as it stopped with an error, 2 runs: 243 to 334 s each on 16 vCPUs (AMD EPYC)."]}